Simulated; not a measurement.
{"film": "amorphous Ga₂O₃", "defect": "one N in place of an O", "series": "N atoms in place of O in amorphous Ga₂O₃, from site to site", "method": "Plane-wave PAW DFT in our DFT code, at the one k-point (¼, ¼, ¼) and at the film's own fixed lattice. r²SCAN found the structures, with the middle of a smooth cutoff at 330 eV in the searches and then at 540 eV. HSE06, DD-PBE0 and HISS are single points at those structures, at 510 eV. DD-PBE0 has 1/ε∞ = 0.307 of exact exchange, by the film's calculated ε∞, and HISS is a double range-separated hybrid. An even number of electrons was relaxed without spin, and then tested for a lower magnetic state in r²SCAN, but not in the hybrids. \"HSE06, relaxed\" is no single point, but has each structure converged again in HSE06. At each charge DFT relaxed starting structures about the site. Where a first round of those gave a form of the wanted sort, with an even number of electrons, a learned potential proposed more. The lowest form of that sort was taken, which needn't be the lowest in the cell. Where hops were searched, it then settled, step by step, into any lower minimum that it reaches with its charge kept, either over less than 0.2 eV or, if that minimum is no hop away, by a way no higher than its lowest hop. The film wasn't annealed about it. At −1 it's the ion N³⁻ at the chosen O's site, or within 2.5 Å of it. At 0 that N has one hole, and at +1 it's bonded to a neighbouring O, wherever the two then lie. A lone N with two holes, or one that is bonded to several O, wasn't searched. A single hole counts as trapped if two atoms have at least 0.45 of its spin in r²SCAN, by Hirshfeld's moments. r²SCAN tends to spread a hole, and to distort the film too little about it. It may find none where a hybrid would, and the hybrids' single points may bind one too weakly. That, or a missed form, would make the correlation energy U too low. A formation energy has the Fermi level at the same method's conduction edge, counts N from ½N₂ and O from ½O₂ at rest, and has Kumagai and Oba's correction for a charge's images. A level (q/q′) is the Fermi level at which those charges' lowest forms tie. Unless they say otherwise, levels are counted from the same method's conduction edge in the perfect cell, with its atoms at rest, so a positive one is in the band. The valence edge is that cell's highest filled level, and a level under it means that the holes would rather be in the band. Two charges' forms may lie at different places, and what is calculated from both then includes the energy of that move. The edges are from a 2×2×2 mesh through Γ. Electrons that spread over more than a quarter of the atoms are the band's, and give no value. Atoms' charges and spins, lengths and harmonic wavenumbers are r²SCAN's, the last with all but the defect's own atoms held. A free energy adds the ideal gases, those atoms' modes and an O₂'s spin states, less the chosen O's three modes for each O of the film that those atoms include or replace, and no other change in the film's vibrations or edges. To see whether the glass itself had relaxed, each of r²SCAN's forms was undone and relaxed, which can miss a gain. A form one hop away wasn't, and may include one. It's the end of a hop that was recorded, and others may end lower. In, Ga and Zn count as bonded to O, F or N within 2.65, 2.35 and 2.5 Å, and to Cl within 0.35 more. Two anions are bonded within 2.1 Å, or 2.3 with Cl. A metal's count of O leaves out an added O₂. Its bond to O is broken or made if it passes that length by 0.15 Å on both sides. Coordinates are in Å from the middle of the defect's anions, or from the O that has most of a lone hole, as are a form's distances to the chosen site and to other forms. The film's change leaves out any atom that is added or taken out, with its bonds.", "film's_making": "The film is modelled by 8 cubic, periodic and stoichiometric cells of 180 atoms, with no surface and no hydrogen of their own. A learned potential cooled each from a melt, at 10 K/ps from 1,900 to 700 K, at no pressure. r²SCAN relaxed the cells to zero pressure, though a cube keeps a shear stress of about 1 GPa, and aged them: it put a vacancy (neutral, and +2) or a proton at each O, or a hydride beside each metal atom, relaxed, undid that and relaxed again, and kept any form that was over 0.04 eV lower with no O–O or metal–metal bond. A wider search can still find lower ones. A sputtered or ALD film isn't made so, and its structure may differ.", "known_errors": "At 30 sites of ten such defects in three compositions, r²SCAN's search was repeated with up to twice the starts and other random shakes. Of their 55 forms, 51 kept their energy within 0.05 eV. The other four differed by 0.3 to 0.5 eV (20 to 35% of r²SCAN's mean gap), two each way, so a search can miss a lower form. In cells four times as large, relaxed again in r²SCAN at the lower cutoff and with no new search, 55 formation energies moved by 0.13 eV, and 39 levels by 0.12 (root mean squares; both about 9% of that gap). Those of charged added O, of two holes and of two trapped electrons moved by up to 0.5. At the same structures, 16 r²SCAN levels differed in VASP by 0.04 eV, and 47 formation energies by 0.08 (root mean squares; 3 and 6% of that gap). From each method's conduction edge, 27 two-electron levels of added O, and of N, F or Cl in an O's place, lay on average 0.60 eV higher in r²SCAN than in the RPA with G₀W₀'s edge, and 0.42 higher in HSE06 (20 and 14% of G₀W₀'s gap). DD-PBE0's and HISS's differed from the RPA's by 2 and 4% of it (root mean squares).", "lab_check": "No energy or level of this defect in an amorphous film was compared with a measurement, so those and their trends with composition are unchecked. In crystals, the enthalpies of making Zn₃N₂, GaN and InN from their metals' oxides and N₂, with O₂ given off, were compared with measured ones, at 298 K and with r²SCAN's harmonic modes. HSE06's were 8% too low (0.39 eV for each N; a root mean square), which misses our bar of 0.2 eV, DD-PBE0's 8%, r²SCAN's 6% and HISS's 3%. HSE06's changes between metals were off by 22% of the measured changes, within our bar of 50%. In crystalline ZnO, the (0/−1) level's depth under the conduction edge was compared with a measured optical threshold. HSE06's was 45% too shallow (0.95 eV), which misses our bar of 0.3 eV, r²SCAN's 72%, DD-PBE0's 30% and HISS's 27%, though a threshold can overstate a level's depth. There HSE06 puts most of the neutral form's hole on N, as is observed. The level's change between oxides is unchecked. HSE06's gap of amorphous InGaZnO₄ is 21% under measured ones, and DD-PBE0's and HISS's are 8 to 9% over.", "cell": {"atoms": "Ga72 O108", "side_Å": 12.95, "film's_density_g/cm³": 5.26}, "site": "cell 1, site 80 (Ga3), an O that was chosen at random, apart from its cell's others", "that_O_in_the_perfect_film": {"its_metals_(and_how_many_O_each_has)": "Ga at 1.83 Å (4 O), Ga at 1.93 Å (5 O), Ga at 1.95 Å (5 O)", "Bader_charge_e": -1.32, "electron's_potential_energy_over_the_mean_at_O_eV": -0.22, "atoms_within_3.5_Å_of_it_xyz": "O 0.00 0.00 0.00; Ga 0.93 0.47 -1.50; Ga 0.38 -1.64 0.93; Ga -1.95 0.06 -0.12; O 2.33 -1.02 0.66; O -1.43 -2.20 0.58; O -1.95 -0.69 -1.82; O -2.20 0.06 1.73; O 0.09 -1.15 2.73; O 0.78 -0.89 -2.74; O -2.18 1.95 -0.58; O 0.09 1.99 -2.23; Ga -0.78 0.72 2.80; O 1.09 1.25 2.70; Ga 2.49 0.17 2.10; O 2.70 0.71 -1.73; Ga -0.81 -1.76 -2.73"}, "cell's_gap_eV": {"r²SCAN": 2.5, "HSE06": 3.66, "DD-PBE0": 4.97, "HISS": 4.72, "HSE06, relaxed": 3.69}, "calculated_static_permittivity_in_the_correction": 11.1, "charges": [{"charge": "+1", "starting_structures": "33", "it_is": "N bonded to an O", "bonds": ["O–N at 1.505 Å"], "its_anions": [{"atom": "O", "its_metals_(and_how_many_O_each_has)": "Ga at 1.88 Å (4 O), Ga at 2.11 Å (5 O)", "Bader_charge_e": -0.89}, {"atom": "N", "its_metals_(and_how_many_O_each_has)": "Ga at 1.96 Å (3 O), Ga at 1.98 Å (3 O), Ga at 2.05 Å (4 O)", "Bader_charge_e": -0.95}], "from_the_chosen_site_Å": 2.21, "film's_change": {"furthest_move": "O by 1.10 Å", "move_over_0.5_Å": "2 O", "bonds_broken": "2 Ga–O", "bonds_made": "2 Ga–O"}, "atoms_within_3.5_Å_xyz": "O 0.66 -0.31 -0.20; N -0.66 0.31 0.20; Ga 0.22 1.10 1.77; Ga -1.14 1.10 -1.62; Ga -1.75 -1.11 1.05; Ga 1.04 -2.07 0.32; Ga 1.93 1.26 -0.81; O 0.60 1.57 -2.06; O -0.74 -2.56 0.47; O 1.73 1.90 0.97; O 0.87 -0.38 2.71; O -1.08 -0.24 -2.93; O 2.90 -0.30 -1.31; O -2.08 -0.40 2.73; O -3.08 0.42 -1.59; O -1.14 2.11 2.55", "its_own_atoms'_wavenumbers_cm⁻¹": [840, 670, 592, 529, 370, 281], "formation_energy_eV": {"r²SCAN": 5.96, "HSE06": 6.13, "DD-PBE0": 6.72, "HISS": 6.75, "HSE06, relaxed": 6.14}, "of_which_the_images'_correction_in_r²SCAN_eV": 0.11, "to_add_for_a_free_energy_eV": {"against": "1 bar of N₂ and 0.2 bar of O₂", "100 °C": -0.06}}, {"charge": "0", "starting_structures": "6, of which 1 shared their charge with a band, or had no bond to hold it", "its_anions": [{"atom": "N", "its_metals_(and_how_many_O_each_has)": "Ga at 1.88 Å (3 O), Ga at 1.94 Å (3 O), Ga at 1.99 Å (4 O)", "Bader_charge_e": -1.18, "spin": 0.76}], "atoms_with_at_least_0.1_of_the_hole's_spin": [{"atom": "N", "its_metals_(and_how_many_O_each_has)": "Ga at 1.88 Å (3 O), Ga at 1.94 Å (3 O), Ga at 1.99 Å (4 O)", "Bader_charge_e": -1.18, "spin": 0.76, "is_the_defect's_own_atom": true}], "from_the_chosen_site_Å": 0.16, "film's_change": {"furthest_move": "O by 0.46 Å", "bonds_broken": "1 Ga–O", "bonds_made": "1 Ga–O"}, "atoms_within_3.5_Å_xyz": "N 0.00 0.00 0.00; Ga 0.94 0.61 -1.52; Ga 0.22 -1.60 1.06; Ga -1.97 0.30 -0.04; O -1.95 -0.59 -1.70; O -1.52 -2.21 0.72; O -2.20 0.18 1.80; O 2.71 -0.71 0.54; O 0.75 -0.72 -2.79; O 0.08 -1.03 2.82; O 0.10 2.14 -2.20; O -2.15 2.16 -0.52; Ga -0.79 0.86 2.88; O 1.08 1.38 2.70; Ga -0.82 -1.60 -2.69; Ga 2.54 0.36 2.09; O 1.30 -3.01 0.53; O 2.70 0.85 -1.77", "formation_energy_eV": {"r²SCAN": 4.65, "HSE06": 4.73, "DD-PBE0": 4.73, "HISS": 4.78, "HSE06, relaxed": 4.72}}, {"charge": "−1", "starting_structures": "21", "it_is": "a nitride ion", "its_anions": [{"atom": "N", "its_metals_(and_how_many_O_each_has)": "Ga at 1.83 Å (3 O), Ga at 1.87 Å (3 O), Ga at 1.94 Å (4 O)", "Bader_charge_e": -1.62}], "from_the_chosen_site_Å": 0.14, "film's_change": {"furthest_move": "O by 0.55 Å", "move_over_0.5_Å": "1 O", "bonds_broken": "1 Ga–O", "bonds_made": "1 Ga–O"}, "atoms_within_3.5_Å_xyz": "N 0.00 0.00 0.00; Ga 0.88 0.45 -1.54; Ga 0.15 -1.67 0.83; Ga -1.92 0.16 -0.23; O -2.30 0.05 1.62; Ga -0.82 0.70 2.64; O -2.07 -0.76 -1.87; O 2.75 -0.86 0.32; O 0.02 -1.17 2.66; O -1.58 -2.39 0.60; Ga 2.41 0.23 1.84; O 1.04 1.26 2.58; O 0.05 1.99 -2.35; O 0.70 -0.83 -2.90; O -2.26 2.01 -0.72; O 2.64 0.71 -1.93; O 1.24 -3.13 0.35; Ga -0.87 -1.70 -2.83", "its_own_atoms'_wavenumbers_cm⁻¹": [797, 612, 375], "highest_filled_Kohn–Sham_level,_where_it's_over_the_valence_edge_and_lies_at_the_defect,_from_the_conduction_edge_eV": {"r²SCAN": -1.69, "HSE06": -2.65, "DD-PBE0": -3.88, "HISS": -3.52, "HSE06, relaxed": -2.65}, "formation_energy_eV": {"r²SCAN": 3.17, "HSE06": 2.88, "DD-PBE0": 2.38, "HISS": 2.62, "HSE06, relaxed": 2.86}, "of_which_the_images'_correction_in_r²SCAN_eV": 0.13, "to_add_for_a_free_energy_eV": {"against": "1 bar of N₂ and 0.2 bar of O₂", "100 °C": -0.06}}], "between_the_charges'_forms_in_r²SCAN_Å": {"+1 and 0": 2.2, "+1 and −1": 2.1, "0 and −1": 0.2}, "levels_from_the_conduction_edge_eV": {"(+1/−1)": {"r²SCAN": -1.4, "HSE06": -1.62, "DD-PBE0": -2.17, "HISS": -2.06, "HSE06, relaxed": -1.64}, "(+1/0)": {"r²SCAN": -1.31, "HSE06": -1.41, "DD-PBE0": -1.99, "HISS": -1.97, "HSE06, relaxed": -1.41}, "(0/−1)": {"r²SCAN": -1.49, "HSE06": -1.84, "DD-PBE0": -2.35, "HISS": -2.15, "HSE06, relaxed": -1.86}}, "those_levels_over_the_valence_edge_eV": {"(+1/−1)": {"r²SCAN": 1.11, "HSE06": 2.04, "DD-PBE0": 2.79, "HISS": 2.66, "HSE06, relaxed": 2.06}, "(+1/0)": {"r²SCAN": 1.2, "HSE06": 2.26, "DD-PBE0": 2.97, "HISS": 2.75, "HSE06, relaxed": 2.28}, "(0/−1)": {"r²SCAN": 1.02, "HSE06": 1.82, "DD-PBE0": 2.61, "HISS": 2.57, "HSE06, relaxed": 1.83}}, "correlation_energy_U,_the_second_electron's_level_less_the_first's_eV": {"r²SCAN": -0.18, "HSE06": -0.44, "DD-PBE0": -0.36, "HISS": -0.18, "HSE06, relaxed": -0.45}, "stablest_of_these_charges_at_the_conduction_edge,_before_any_hop": {"r²SCAN": "−1", "HSE06": "−1", "DD-PBE0": "−1", "HISS": "−1", "HSE06, relaxed": "−1"}, "those_methods_agree_on_it": true, "formation_energy_of_this_site's_bare_vacancy,_before_any_settling_elsewhere,_by_charge_eV": {"+2": {"r²SCAN": 5.04, "HSE06": 5.42, "DD-PBE0": 6.65, "HISS": 6.69, "HSE06, relaxed": 5.46}, "0": {"r²SCAN": 4.51, "HSE06": 4.29, "DD-PBE0": 4.38, "HISS": 4.58, "HSE06, relaxed": 4.29}}, "energy_of_filling_it_from_½N₂,_with_electrons_at_the_conduction_edge_eV": {"from charge 0 to −1": {"r²SCAN": -1.34, "HSE06": -1.41, "DD-PBE0": -2.0, "HISS": -1.96, "HSE06, relaxed": -1.43}, "from charge +2 to −1": {"r²SCAN": -1.88, "HSE06": -2.54, "DD-PBE0": -4.27, "HISS": -4.07, "HSE06, relaxed": -2.6}}, "note_on_the_runs": "A run of rough relaxations has up to four, with the time of all and the steps of the longest.", "run_times": ["rough r²SCAN relaxations of a search, in our DFT code, 24 runs (180 atoms): 77 to 1,809 s each on 4 vCPUs (AMD EPYC, Intel Xeon).", "relaxations with a learned potential, and not DFT, 2 runs (180 atoms): 3 to 5 s each on one shared H100.", "r²SCAN relaxation and single point, in our DFT code, 3 runs (180 atoms): 291 to 490 s each on 8 vCPUs (Intel Xeon).", "single points in HSE06, DD-PBE0, HISS, with the search for lower states, in our DFT code, 3 runs (180 atoms): 67 to 112 s each on one H100.", "HSE06 relaxation and single point, in our DFT code, 3 runs (180 atoms): 23 to 44 s each on one H100.", "r²SCAN force constants by finite differences, in our DFT code, 2 runs (180 atoms): 542 to 1,310 s each on 8 vCPUs (Intel Xeon).", "the molecule N₂ in each method, with its modes, in our DFT code (2 atoms): 323 s on 8 vCPUs (Intel Xeon).", "the molecule O₂ in each method, in our DFT code (2 atoms): 46 s on one H200.", "r²SCAN force constants by finite differences, in our DFT code (180 atoms): 11 s on one H200.", "rough r²SCAN relaxations of a search, in our DFT code (180 atoms): 8 s on one H200.", "r²SCAN relaxation and single point, in our DFT code (180 atoms): 22 s on one H200.", "single points in HSE06, DD-PBE0, HISS, with the search for lower states, in our DFT code (180 atoms): 41 s on one H200.", "HSE06 relaxation and single point, in our DFT code (180 atoms): 21 s on one H200.", "single points in r²SCAN, HSE06, DD-PBE0, HISS, with the search for lower states, in our DFT code (180 atoms): 126 s on one H200.", "single points in HSE06, with the search for lower states, in our DFT code (180 atoms): 99 s on one H200."]}